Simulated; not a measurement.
{"title": "Selective deposition: a molecule's loss from a full layer of OctSH [1-octanethiol] on amorphous HfO₂ with 6.7 OH per nm², by H₂O [water]", "notation": "A star marks what is bound to the surface. Where an atom or a bond is called the face's, it may be the layer's.", "scope": "Only a few sorts of loss were searched, and “the by-product” is whatever leaves the layer. No other isomer of what leaves was searched.", "series": [{"series": "Selective deposition: a molecule's loss from a layer of OctSH [1-octanethiol] on each surface, by H₂O [water]", "what_changes": "the surface"}, {"series": "Selective deposition: a molecule's loss from a layer of each inhibitor on amorphous HfO₂ with 6.7 OH per nm², by H₂O [water]", "what_changes": "the inhibitor"}, {"series": "Selective deposition: a molecule's loss from a layer of OctSH [1-octanethiol] on amorphous HfO₂ with 6.7 OH per nm², by each co-reactant", "what_changes": "the co-reactant"}], "method": {"slab": "The slab was cut from a glass that the learned potential PET-MAD-S 1.6 quenched from the melt, and that r²SCAN+rVV10 relaxed to zero stress. Its lower part is held, and carries three split water molecules. That potential placed the water, and annealed the slab, and r²SCAN+rVV10 then chose among several forms. It carries a layer of C₈H₁₇S from OctSH, held by S–Hf bonds, in place of some of the face's OH (OctSH + OH* → C₈H₁₇S* + H₂O), with 5 in the cell, or 4.2 per nm². Learned potentials proposed that packing, and it's full by our own criterion. For each sort of loss up to three molecules were tried, from the half that the potential finds better held (or the nearest pairs, for a disulfide), and the easiest is given. A weaker one may go sooner, and the last ones later. For this record DFT relaxed all but the 49 held atoms of the slab's 225 (Hf₂₈C₄₀H₉₄S₅O₅₈), in a periodic cell of 11.05 by 10.82 Å at 92° (1.19 nm²) that is 37.5 Å high.", "dft": "Plane-wave PAW DFT, with a cutoff of 540 eV (around which the plane waves fade out), the Γ point alone, Gaussian smearing of 0.01 eV and a dipole correction. Each gas is one molecule in a box, at the same cutoff. Structures were converged on r²SCAN+rVV10's own forces, to 0.03 eV/Å unless a doubt says otherwise, by our optimiser, in which a learned potential only chooses the next point. Each energy is then a single point with a search for lower electronic states, magnetic ones included. The values in HSE06-D3(BJ), optB88-vdW, rev-vdW-DF2 and ωB97M-V are such single points on r²SCAN+rVV10's structures, and not those methods' own minima or saddles.", "search_for_poses": "The bound state is the lowest unreacted one that the searches for reactions met, so only places near the reacting sites were tried.", "search_for_reactions": "The sorts of reaction were chosen by rule, from the molecule's groups and the face's sites. Each was searched with the potential PET-MAD (PET-MAD-S 1.6, learned from r²SCAN without spin), with D3(BJ) added, from many docked starts at a few sites of each kind, by climbing from half-made bonds and by driving them. DFT followed the likeliest paths of the likeliest sorts, going by their tops and by how firmly their products are held. A product is its own path's, and a lower one may lie at another site. A saddle has a negative curvature in DFT, and was followed down on both sides. No barrier was searched for between the gas, the bound state and a path's own start. A lower path, or another reaction altogether, may exist.", "warnings": "The optimiser's points go through the program's interface for dynamics, which can warn of a trajectory's energy whenever the search jumps to an unrelated structure. A real change of electronic state at a given structure shows against its single point, and is then listed as a doubt.", "states": "All of these are r²SCAN+rVV10's, unless a key names another method. An atom's number is its place in the cell, and a bonded neighbour is any atom within about 1.3 times the sum of the covalent radii, which at a saddle can be a mere contact. Energies count from the surface before the step, with any arriving gas far away. An imaginary wavenumber is from DFT's curvature along a direction that the optimiser's model gave, so its size is a lower limit. A slab's gap and edges are those of the whole thin slab at its k-points, surface states and underside included, so they aren't the material's own. Where a molecule has no bound empty level, its LUMO is a state of its box. The dipole is the whole cell's, and is positive where its positive end is on top. Lists of vibrations hold the other atoms still, and so can give a smaller imaginary one. Positions are those of the molecule and the atoms that hold it, with the vacuum along +z."}, "known_errors": ["This method's transition states missed our check against measurements: r²SCAN+rVV10 put 18 of 19, mostly of small molecules on silicon and metals, lower against the gas than experiments do, and was off by 0.38 eV on average (76% of their mean size, or 3.7 decades in a rate at 250 °C), and rev-vdW-DF2 by 0.30 eV (59%). A second check judged r²SCAN+rVV10's mean errors by pass marks that we fixed beforehand. Its measurements are mostly of small molecules, and its desorptions mostly of weakly bound ones, near 200 K. The 55 free-energy barriers to desorption from metals were 22% off, mostly too high, which passes, but is no better than guessing one value for all (rev-vdW-DF2 was 30% off, mostly too low, and misses). Without Au and Ag r²SCAN+rVV10's error is 32%, which would miss. The 31 on bare oxides and graphite were 18% off, which passes (rev-vdW-DF2 was 29% off, and misses). The 20 prefactors of desorption were 1.5 decades off, mostly too high, which only just passes, but is no better than guessing one value for all. The 16 free-energy barriers to a first reaction on metals were 26% off, mostly too low, which misses (rev-vdW-DF2 was 26% off, mostly too low, and misses). The 14 free-energy barriers to a layer's decomposition on metals were 51% off, mostly too high, which misses, and is no better than guessing one value for all (rev-vdW-DF2 was 50% off, and misses). The worst was four times too high, in a perfect layer that left its fragments no free site, and 3 more layers gave no value. The 10 chances that a precursor reacts at a collision were 4.2 decades off, too high in 8, which misses, and is no better than guessing one value for all (rev-vdW-DF2 was 4.0 decades off, too high in 8, and misses). About half of those references are our estimates from the dose that saturates a face, whereas the calculation is for its best site. The 12 chances that H₂ or CH₄ reacts at a collision with a metal were 1.6 decades off, too high in 12, which passes (rev-vdW-DF2 was 1.0 decades off, too high in 10, and passes). The 43 full layers' densities were 27% off, which misses. On metals the outcome was right for 42 of 43 molecules that react on heating, and 18 of 27 that leave whole, which misses. Another 5 of its slowest cases hadn't ended. No rate was checked for a precursor of Mo, Ru or Hf, on a native oxide, or for any precursor on a layer.", "Outside the rates, energies are electronic ones, extrapolated to no smearing, with no zero-point, thermal or entropy terms and no spin–orbit coupling. They hold for this slab and coverage, and the slab's size wasn't varied for this case.", "The layer is one small, perfect patch, and its neighbours' rearranging adds noise to every energy. A molecule beside a gap, a step or an earlier loss may go much sooner. One that has made further bonds to the face or to its neighbours, which this layer leaves out, may go much later.", "These are calculated steps on ideal slabs, and no forecast of whether or where a film grows, even where the methods agree. A rule that we built on such steps called 22 of 50 published cases of selective deposition rightly (44%), where always saying “no selectivity” gets 25."], "doubts": ["This is one patch of 1.2 nm² of one glass, whose sites differ from each other and from other patches'.", "Some of these results are doubtful; see the notes after them."], "binding": {"value": {"quantity": "adsorption energy, which is negative where it binds. With its sign turned it's the barrier to desorption, if none lies in the way of adsorption", "eV": {"r²SCAN+rVV10": -1.14, "HSE06-D3(BJ)": -1.0, "optB88-vdW": -1.06, "rev-vdW-DF2": -0.97, "ωB97M-V": -1.16}, "agreement": "The slab's 5 methods with dispersion agree on the sign, and span 0.19 eV, or 17% of r²SCAN+rVV10's value."}, "held_by": "1 bond between its O and the face's Hf, 1 hydrogen bond between its H and the face's O and 2 hydrogen bonds between its H and the face's S", "shortest_distances_Å": {"its O to the face's Hf": 2.31, "its H to the face's O": 1.75, "its H to the face's S": 2.61}, "states": {"the surface alone": {"bonded_neighbours_Å": {"O68": "Hf82 2.04, Hf48 2.08, Hf64 2.21", "Hf71": "O79 2.02, O56 2.05, O70 2.12, O61 2.18, O67 2.20, S182 2.55"}, "bader_charges_e": {"O68": -1.36, "Hf71": 2.63}, "gap_eV": {"r²SCAN+rVV10": 2.91, "HSE06-D3(BJ)": 3.72}, "band_edges_from_the_vacuum_eV": {"r²SCAN+rVV10": {"highest_filled": -5.09, "lowest_empty": -2.18}, "HSE06-D3(BJ)": {"highest_filled": -5.56, "lowest_empty": -1.83}}, "dipole_e_Å": 0.0}, "the free molecule": {"bonded_neighbours_Å": {"O226": "H227 0.96, H228 0.96", "H228": "O226 0.96"}, "bader_charges_e": {"O226": -1.13, "H228": 0.57}, "homo_lumo_gap_eV": {"r²SCAN+rVV10": 7.22, "HSE06-D3(BJ)": 7.97}}, "the bound molecule": {"bonded_neighbours_Å": {"O68": "Hf82 2.07, Hf48 2.10, Hf64 2.28", "Hf71": "O79 2.05, O56 2.06, O70 2.14, O67 2.25, O61 2.27, O226 2.31, S182 2.59", "O226": "H227 0.97, H228 0.99, Hf71 2.31", "H228": "O226 0.99"}, "bader_charges_e": {"O68": -1.38, "Hf71": 2.67, "O226": -1.26, "H228": 0.64, "sum over the atoms from the gas": -0.01}, "gap_eV": {"r²SCAN+rVV10": 3.05, "HSE06-D3(BJ)": 3.88}, "dipole_e_Å": 0.01}}, "vibrations": {"method": "r²SCAN+rVV10, harmonic, with imaginary wavenumbers written as negative", "moving_atoms": "H2O2", "zero_point_energy_less_the_reactants_eV": 0.11, "wavenumbers_per_cm": [3660, 3284, 1636, 734, 633, 575, 444, 382, 376, 315, 238, 190]}, "positions_Å": "Hf48 3.39 7.98 12.18; O56 6.77 6.85 13.45; O61 8.24 4.70 14.81; Hf64 2.22 10.11 14.75; O67 7.99 8.79 14.79; O68 3.04 8.05 14.25; O70 5.90 5.28 16.02; Hf71 7.37 6.72 15.42; O79 9.42 6.83 15.55; Hf82 1.85 6.79 15.39; S182 7.28 7.84 17.75; O226 5.44 7.98 15.53; H227 5.13 8.36 16.37; H228 4.62 7.87 14.97"}, "reactions": [{"sort": "the group's replacement by the co-reactant", "equation": "C₈H₁₇S* + H₂O → OctSH + OH*", "reacting_bonds": {"where_the_path's_search_began": "at a Hf atom bonded to four O and three S, for the first molecule that was tried", "bonds_to_form": ["H227–S130", "O226–Hf55"], "bonds_to_break": ["O226–H227"], "bonds_free_to_break_or_stay": ["S130–Hf55"]}, "outcome": "One saddle was found on the path.", "values": [{"quantity": "barrier, from the bound molecule to the highest saddle", "eV": {"r²SCAN+rVV10": 0.86, "HSE06-D3(BJ)": 0.91, "optB88-vdW": 0.84, "rev-vdW-DF2": 0.82, "ωB97M-V": 1.0}, "agreement": "The slab's 5 methods with dispersion span 0.18 eV, or 21% of r²SCAN+rVV10's value."}, {"quantity": "energy of the highest saddle, from the reactants apart", "eV": {"r²SCAN+rVV10": -0.28, "HSE06-D3(BJ)": -0.09, "optB88-vdW": -0.22, "rev-vdW-DF2": -0.15, "ωB97M-V": -0.16}, "agreement": "The slab's 5 methods with dispersion agree on the sign, and span 0.19 eV, or 68% of r²SCAN+rVV10's value."}, {"quantity": "reaction energy with all the products on the surface, from the reactants apart", "eV": {"r²SCAN+rVV10": -1.48, "HSE06-D3(BJ)": -1.25, "optB88-vdW": -1.39, "rev-vdW-DF2": -1.27, "ωB97M-V": -1.59}, "agreement": "The slab's 5 methods with dispersion agree on the sign, and span 0.34 eV, or 23% of r²SCAN+rVV10's value."}, {"quantity": "reaction energy with the by-product in the gas, from the reactants apart", "eV": {"r²SCAN+rVV10": 0.23, "HSE06-D3(BJ)": 0.38, "optB88-vdW": 0.69, "rev-vdW-DF2": 0.32, "ωB97M-V": 0.38}, "agreement": "The slab's 5 methods with dispersion agree on the sign, and span 0.46 eV, or 200% of r²SCAN+rVV10's value."}, {"quantity": "desorption energy of the by-product, which includes the surface's relaxation afterwards, with no barrier searched for", "eV": {"r²SCAN+rVV10": 1.71, "HSE06-D3(BJ)": 1.64, "optB88-vdW": 2.08, "rev-vdW-DF2": 1.59, "ωB97M-V": 1.97}, "agreement": "The slab's 5 methods with dispersion agree on the sign, and span 0.49 eV, or 29% of r²SCAN+rVV10's value."}], "states": [{"state": "the path's start", "is": "a minimum", "energy_eV": -1.14, "lengths_Å": {"H227–S130": 3.76, "O226–Hf55": 3.73, "O226–H227": 0.97, "S130–Hf55": 2.52}, "bonded_neighbours_Å": {"Hf55": "O70 2.05, O80 2.10, O92 2.20, O51 2.36, S130 2.52, S156 2.62, S208 2.78", "S130": "C129 1.81, Hf55 2.52", "O226": "H227 0.97, H228 0.99, Hf71 2.31", "H227": "O226 0.97"}, "bader_charges_e": {"Hf55": 2.52, "S130": -0.6, "O226": -1.26, "H227": 0.61, "sum over the atoms from the gas": -0.01}, "gap_eV": {"r²SCAN+rVV10": 3.05, "HSE06-D3(BJ)": 3.88}, "dipole_e_Å": 0.01, "other_bonds_since_the_reactants": "Hf71–O226 formed"}, {"state": "the saddle", "is": "a saddle", "energy_eV": -0.28, "lengths_Å": {"H227–S130": 1.52, "O226–Hf55": 3.12, "O226–H227": 1.47, "S130–Hf55": 2.65}, "angles_deg": {"O226–H227–S130": 163, "Hf55–S130–H227": 75, "H227–O226–Hf55": 60, "S130–Hf55–O226": 61}, "imaginary_wavenumber_per_cm": 574, "bonded_neighbours_Å": {"Hf55": "O80 2.01, O70 2.04, O92 2.20, O51 2.25, S156 2.62, S130 2.65, S208 2.81", "S130": "H227 1.52, C129 1.81, Hf55 2.65", "O226": "H228 0.97, Hf71 2.13", "H227": "S130 1.52"}, "bader_charges_e": {"Hf55": 2.56, "S130": -0.43, "O226": -1.23, "H227": 0.34}, "gap_eV": {"r²SCAN+rVV10": 3.07, "HSE06-D3(BJ)": 3.93}, "dipole_e_Å": 0.3, "other_bonds_since_the_reactants": "Hf71–O226 formed"}, {"state": "the path's end", "is": "a minimum", "energy_eV": -1.48, "lengths_Å": {"H227–S130": 1.36, "O226–Hf55": 2.17, "O226–H227": 2.94, "S130–Hf55": 2.79}, "bonded_neighbours_Å": {"Hf55": "O80 2.03, O70 2.10, O226 2.17, O51 2.24, O92 2.28, S156 2.69, S130 2.79, S208 3.12", "S130": "H227 1.36, C129 1.82, Hf55 2.79", "O226": "H228 0.97, Hf71 2.14, Hf55 2.17", "H227": "S130 1.36"}, "bader_charges_e": {"Hf55": 2.61, "S130": -0.09, "O226": -1.29, "H227": 0.04}, "gap_eV": {"r²SCAN+rVV10": 3.4, "HSE06-D3(BJ)": 4.29}, "dipole_e_Å": 0.34, "other_bonds_since_the_reactants": "Hf71–O226 formed"}, {"state": "the surface after the step", "is": "a minimum", "lengths_Å": {"O226–Hf55": 2.16}, "bonded_neighbours_Å": {"Hf55": "O80 2.00, O70 2.10, O226 2.16, O51 2.19, O92 2.19, S156 2.74, S208 2.92", "O226": "H228 0.97, Hf71 2.13, Hf55 2.16"}, "bader_charges_e": {"Hf55": 2.63, "O226": -1.29}, "gap_eV": {"r²SCAN+rVV10": 3.16, "HSE06-D3(BJ)": 4.04}, "band_edges_from_the_vacuum_eV": {"r²SCAN+rVV10": {"highest_filled": -5.11, "lowest_empty": -1.96}, "HSE06-D3(BJ)": {"highest_filled": -5.6, "lowest_empty": -1.56}}, "dipole_e_Å": 0.15, "other_bonds_since_the_reactants": "Hf71–O226 formed"}, {"state": "the leaving gas", "is": "a molecule of C₈H₁₈S", "lengths_Å": {"H227–S130": 1.34}, "bonded_neighbours_Å": {"S130": "H227 1.34, C129 1.83", "H227": "S130 1.34"}, "bader_charges_e": {"S130": -0.01, "H227": -0.06}, "homo_lumo_gap_eV": {"r²SCAN+rVV10": 5.39, "HSE06-D3(BJ)": 5.79}}], "vibrations_at_its_top": {"method": "r²SCAN+rVV10, harmonic, with imaginary wavenumbers written as negative", "moving_atoms": "C8H19OS", "zero_point_energy_less_the_reactants_eV": -0.04, "wavenumbers_per_cm": [3759, 3118, 3086, 3081, 3066, 3059, 3043, 3034, 3015, 3011, 3009, 3004, 2998, 2996, 2990, 2978, 2974, 2971, 1499, 1494, 1489, 1487, 1478, 1469, 1463, 1462, 1438, 1398, 1387, 1385, 1368, 1336, 1334, 1329, 1322, 1302, 1300, 1281, 1267, 1256, 1241, 1215, 1203, 1160, 1132, 1096, 1078, 1075, 1060, 1049, 1023, 1015, 996, 936, 901, 852, 778, 769, 747, 733, 731, 693, 617, 499, 492, 454, 412, 365, 314, 260, 258, 249, 237, 222, 189, 186, 170, 158, 137, 122, 100, 94, 87, 76, 51, 38, -551]}, "positions_Å": {"the saddle": "O51 3.87 2.90 15.65; Hf55 4.16 4.80 16.82; O70 6.02 5.11 16.05; Hf71 7.34 6.74 15.49; O80 3.22 5.19 15.09; O92 2.78 6.47 17.20; C122 10.65 1.79 26.32; C123 10.52 2.76 25.15; C124 9.09 2.90 24.64; C125 8.98 3.85 23.46; C126 7.58 3.98 22.88; C127 7.55 4.92 21.69; C128 6.20 5.05 20.98; C129 6.38 5.97 19.79; S130 4.86 6.33 18.87; H131 11.69 1.67 26.63; H132 10.26 0.81 26.04; H133 10.08 2.14 27.18; H134 10.89 3.75 25.45; H135 11.16 2.44 24.33; H136 8.44 3.24 25.45; H137 8.72 1.91 24.35; H138 9.66 3.51 22.67; H139 9.34 4.84 23.76; H140 6.88 4.32 23.65; H141 7.22 2.99 22.58; H142 7.89 5.92 22.01; H143 8.30 4.58 20.96; H144 5.84 4.07 20.66; H145 5.45 5.45 21.67; H146 7.12 5.58 19.09; H147 6.76 6.94 20.11; S156 2.26 3.27 17.80; S208 5.38 2.76 18.32; O226 5.52 7.55 16.25; H227 5.33 7.09 17.64; H228 5.29 8.48 16.29", "the surface after the step": "O51 3.96 2.92 15.45; Hf55 4.43 4.86 16.36; O70 6.51 4.97 16.56; Hf71 7.36 6.55 15.39; O80 3.17 5.18 14.84; O92 3.13 6.45 17.15; S156 2.46 3.46 17.66; S208 5.36 2.84 18.26; O226 5.25 6.70 15.61; H228 4.70 7.24 15.02"}}], "rates": {"about": "Rates are by transition-state theory, from each named method's energies on r²SCAN+rVV10's structures, with a value for each temperature. The spread is the range of the methods' logarithms. rev-vdW-DF2 and optB88-vdW are close kin, so their agreement shows little. Gases are ideal, with their translation, rigid rotation, symmetry number and spin. Calculated vibrations are r²SCAN+rVV10's harmonic ones, of the whole molecule and of the surface's light atoms that it engages. A small imaginary one counts as real, and any under 50 cm⁻¹ is raised to that. Every site is taken to cover 0.2 nm², to match the calculated one, to ignore its neighbours and to trap each molecule that strikes it while it's empty. Desorption follows from that by detailed balance. “At once” marks a constant over kT/h, about 10¹³ s⁻¹, where this theory fails and no spread is given. A reaction's rate is how fast an unreacted site is converted for good, if that were its only reaction. A layer's group that leaves as a molecule counts as lost only once it's in the gas. The rate includes the wait for a molecule, so it can't exceed the collisions, and methods that all reach that limit may still differ on the barrier. Tunnelling, other conformers and a weakly bound molecule's free gliding are left out, so the spread isn't the whole error. These are single steps on an ideal face, and not rates of growth.", "celsius": [150, 250, 350, 450], "gas_pressure_Pa": 10, "log10_collisions_with_a_site_per_second": [4.8, 4.7, 4.7, 4.7], "the_whole_molecule": {"vibrations": "calculated", "entropy_of_adsorption_J_per_mol_K_at_250_C_and_1_bar": -156, "desorption": {"log10_prefactor_per_second_at_250_C": 16.7, "arrhenius_activation_energy_eV_at_250_C": {"r²SCAN+rVV10": 1.04, "rev-vdW-DF2": 0.87, "optB88-vdW": 0.96, "HSE06-D3(BJ)": 0.9, "ωB97M-V": 1.07}, "log10_rate_constant_per_second": {"r²SCAN+rVV10": [4.2, 6.6, 8.2, 9.4], "rev-vdW-DF2": [6.3, 8.3, 9.6, 10.5], "optB88-vdW": [5.2, 7.4, 8.9, 9.9], "HSE06-D3(BJ)": [5.9, 8.0, 9.4, 10.3], "ωB97M-V": [4.0, 6.4, 8.0, 9.2], "spread": [2.3, 1.9, 1.6, 1.3]}}, "log10_share_of_sites_taken_if_it_did_not_react": {"r²SCAN+rVV10": [-0.1, -1.9, -3.5, -4.7], "rev-vdW-DF2": [-1.5, -3.5, -4.9, -5.9], "optB88-vdW": [-0.6, -2.7, -4.2, -5.3], "HSE06-D3(BJ)": [-1.2, -3.2, -4.7, -5.7], "ωB97M-V": [-0.1, -1.7, -3.3, -4.5], "spread": [1.4, 1.8, 1.6, 1.4]}}, "reactions": [{"equation": "C₈H₁₇S* + H₂O → OctSH + OH*", "vibrations": "calculated", "over_its_transition_state_from_the_bound_molecule": {"log10_prefactor_per_second_at_250_C": 12.6, "arrhenius_activation_energy_eV_at_250_C": {"r²SCAN+rVV10": 0.73, "rev-vdW-DF2": 0.69, "optB88-vdW": 0.71, "HSE06-D3(BJ)": 0.78, "ωB97M-V": 0.87}, "log10_rate_constant_per_second": {"r²SCAN+rVV10": [4.0, 5.6, 6.7, 7.6], "rev-vdW-DF2": [4.4, 6.0, 7.1, 7.8], "optB88-vdW": [4.2, 5.8, 6.9, 7.7], "HSE06-D3(BJ)": [3.4, 5.1, 6.3, 7.2], "ωB97M-V": [2.2, 4.2, 5.6, 6.6], "spread": [2.2, 1.8, 1.5, 1.2]}}, "log10_reverse_rate_constant_per_second": {"r²SCAN+rVV10": [-0.4, 2.1, 3.9, 5.1], "rev-vdW-DF2": [0.5, 2.9, 4.5, 5.7], "optB88-vdW": [-0.1, 2.4, 4.1, 5.3], "HSE06-D3(BJ)": [0.0, 2.5, 4.2, 5.4], "ωB97M-V": [-3.2, -0.1, 2.0, 3.5], "spread": [3.7, 3.0, 2.5, 2.2]}, "desorption_of_its_by_product": {"log10_prefactor_per_second_at_250_C": 20.4, "arrhenius_activation_energy_eV_at_250_C": {"r²SCAN+rVV10": 1.6, "rev-vdW-DF2": 1.48, "optB88-vdW": 1.97, "HSE06-D3(BJ)": 1.53, "ωB97M-V": 1.86}, "log10_rate_constant_per_second": {"r²SCAN+rVV10": [1.2, 4.9, 7.4, 9.1], "rev-vdW-DF2": [2.7, 6.1, 8.4, 10.0], "optB88-vdW": [-3.2, 1.3, 4.4, 6.5], "HSE06-D3(BJ)": [2.1, 5.6, 8.0, 9.7], "ωB97M-V": [-1.8, 2.5, 5.3, 7.4], "spread": [5.9, 4.8, 4.0, 3.5]}}, "log10_chance_that_a_colliding_molecule_reacts_before_it_leaves": {"r²SCAN+rVV10": [-0.5, -1.1, -1.5, -1.8], "rev-vdW-DF2": [-1.8, -2.3, -2.5, -2.7], "optB88-vdW": [-4.1, -2.7, -2.2, -2.3], "HSE06-D3(BJ)": [-2.6, -2.9, -3.0, -3.1], "ωB97M-V": [-1.7, -2.2, -2.5, -2.6], "spread": [3.6, 1.8, 1.5, 1.3]}, "log10_rate_per_site_per_second": {"r²SCAN+rVV10": [1.2, 3.6, 3.2, 2.9], "rev-vdW-DF2": [2.5, 2.5, 2.2, 2.0], "optB88-vdW": [-3.2, 1.2, 2.5, 2.4], "HSE06-D3(BJ)": [1.9, 1.9, 1.7, 1.5], "ωB97M-V": [-1.8, 2.2, 2.2, 2.0], "spread": [5.7, 2.4, 1.5, 1.4]}}]}, "notes_on_the_results": {"doubts": ["The layer is crowded, in that its weakest molecule gains 0.5 eV less than a lone one in r²SCAN+rVV10. Any one molecule's loss can relieve that, so a fast loss may only thin the layer."]}, "run_times": ["r²SCAN+rVV10 relaxation, with the learned potential PET-MAD choosing the steps, 5 runs (201 to 228 atoms): 98 to 445 s each on 16 vCPUs (AMD EPYC, Intel Xeon).", "r²SCAN+rVV10 single point, with a search for lower electronic states, 8 runs (201 to 228 atoms): 177 to 616 s each on 16 vCPUs (AMD EPYC, Intel Xeon).", "r²SCAN+rVV10 relaxation of a molecule in the DFT code, with the learned potential PET-MAD choosing the steps (3 atoms): 14 s on 8 vCPUs (AMD EPYC).", "r²SCAN+rVV10 single point of a molecule in the DFT code, with a search for lower electronic states (3 atoms): 15 s on 8 vCPUs (AMD EPYC).", "search for the step's paths with the learned potential PET-MAD and D3(BJ) (228 atoms): 7,681 s on 32 vCPUs (AMD EPYC).", "r²SCAN+rVV10 search for saddles and their ends in the DFT code, with the learned potential PET-MAD choosing the steps (228 atoms): 1,629 s on 16 vCPUs (AMD EPYC).", "r²SCAN+rVV10 relaxation of a molecule in the DFT code, with the learned potential PET-MAD choosing the steps (27 atoms): 50 s on 16 vCPUs (AMD EPYC).", "r²SCAN+rVV10 single point of a molecule in the DFT code, with a search for lower electronic states (27 atoms): 87 s on 16 vCPUs (Intel Xeon).", "anneals by molecular dynamics, and relaxations with a learned potential, and not DFT (201 atoms): 19 s on one shared H100.", "rev-vdW-DF2 single point of a molecule in the DFT code, with a search for lower electronic states (3 atoms): 9 s on 8 vCPUs (AMD EPYC).", "optB88-vdW single point of a molecule in the DFT code, with a search for lower electronic states (3 atoms): 16 s on 8 vCPUs (AMD EPYC).", "HSE06-D3(BJ) single point of a molecule in the DFT code, with a search for lower electronic states (3 atoms): 10 s on 8 vCPUs (AMD EPYC).", "ωB97M-V single point of a molecule in the DFT code, with a search for lower electronic states (3 atoms): 44 s on 8 vCPUs (AMD EPYC).", "rev-vdW-DF2 single point of a molecule in the DFT code, with a search for lower electronic states (27 atoms): 45 s on 16 vCPUs (Intel Xeon).", "optB88-vdW single point of a molecule in the DFT code, with a search for lower electronic states (27 atoms): 37 s on 16 vCPUs (Intel Xeon).", "HSE06-D3(BJ) single point of a molecule in the DFT code, with a search for lower electronic states (27 atoms): 92 s on 16 vCPUs (Intel Xeon).", "ωB97M-V single point of a molecule in the DFT code, with a search for lower electronic states (27 atoms): 86 s on 16 vCPUs (AMD EPYC).", "rev-vdW-DF2 single point, with a search for lower electronic states (225 atoms): 363 s on 16 vCPUs (Intel Xeon).", "optB88-vdW single point, with a search for lower electronic states (225 atoms): 515 s on 16 vCPUs (Intel Xeon).", "HSE06-D3(BJ) single point, with a search for lower electronic states (225 atoms): 2,403 s on 16 vCPUs (Intel Xeon).", "ωB97M-V single point, with a search for lower electronic states (225 atoms): 4,257 s on 16 vCPUs (Intel Xeon).", "rev-vdW-DF2 single points on 4 structures in the DFT code, with a search for lower electronic states (228 atoms): 644 s on 16 vCPUs (Intel Xeon).", "optB88-vdW single points on 4 structures in the DFT code, with a search for lower electronic states (228 atoms): 489 s on 16 vCPUs (AMD EPYC).", "HSE06-D3(BJ) single points on 4 structures in the DFT code, with a search for lower electronic states (228 atoms): 5,304 s on 16 vCPUs (Intel Xeon).", "ωB97M-V single points on 4 structures in the DFT code, with a search for lower electronic states (228 atoms): 10,452 s on 16 vCPUs (AMD EPYC).", "r²SCAN+rVV10 force constants by finite differences in the DFT code, 14 runs (27 to 228 atoms): 212 to 3,944 s each on 16 vCPUs (AMD EPYC, Intel Xeon).", "r²SCAN+rVV10 force constants by finite differences in the DFT code (3 atoms): 57 s on 8 vCPUs (AMD EPYC)."]}